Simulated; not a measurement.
{"formula": "Na2Al2As3", "space_group": "P2_1/c", "property": "band gap", "method": {"name": "HSE06, without phonons or spin–orbit coupling, but for the values that name the coupling", "program": "dft", "known_error": "In our tests on 150 semiconductors to which it gave 1 to 4 eV, HSE06 missed the measured gap by 0.3 eV on average, and was up to about 1 eV too narrow in ionic ones."}, "notes": ["HSE06's band edges were sought on its k-mesh, at points where the ground state's bands lie at or near their edges, and where its own levels pointed to a narrower gap. So a place that symmetry doesn't fix is usually taken from those bands, and is only rough.", "Coordinates of k are in the reciprocal axes of the conventional cell."], "values": {"band_gap_eV": 1.83, "gap_type": "indirect, but nearly direct", "valence_top_at": "near k = (0.02, 0.4, −0.01)", "conduction_bottom_at": "zone-boundary point k = (0, 0.5, 0)", "least_direct_gap_eV": 1.86, "least_direct_gap_at": "near k = (0.01, 0.47, 0.01)", "band_gap_with_spin_orbit_eV": 1.8}, "structure": {"cell": {"a": 13.119, "b": 6.731, "c": 14.413, "beta": 89.67}, "sites": [["Na", "4e", 0.067, 0.103, 0.0842], ["Na", "4e", 0.1498, 0.5901, 0.0193], ["Na", "4e", 0.3611, 0.0565, 0.0094], ["Na", "4e", 0.4131, 0.5486, 0.1068], ["Al", "4e", 0.0888, 0.7367, 0.2593], ["Al", "4e", 0.1842, 0.2139, 0.3348], ["Al", "4e", 0.3103, 0.7371, 0.3275], ["Al", "4e", 0.4066, 0.2039, 0.27], ["As", "4e", 0.021, 0.0316, 0.3423], ["As", "4e", 0.1603, 0.5502, 0.3951], ["As", "4e", 0.2463, 0.6618, 0.6701], ["As", "4e", 0.2505, 0.2102, 0.1744], ["As", "4e", 0.3378, 0.0462, 0.4132], ["As", "4e", 0.4652, 0.5309, 0.3257]], "relaxed_in": "r²SCAN", "starting_structure": "a measured one from the Crystallography Open Database"}, "ground_state": {"method": "r²SCAN", "program": "dft", "energy_above_hull_meV_per_atom": 0, "band_gap_eV": 1.51, "magnetic_order": "none"}, "notes_on_the_results": {"notes": ["At their nearest, the two edges' k-points lie 0.09 Å⁻¹ apart.", "The gap with spin–orbit coupling is HSE06's, less the 0.03 eV that the coupling takes from the gap in r²SCAN on this structure."]}, "run_times": {"this_property": ["HSE06 single point with band energies (56 atoms, 4 k-points, bands at 8 k-points): 91 s on 32 vCPUs (Intel Xeon).", "r²SCAN+SOC single point with band energies (56 atoms, 8 k-points, with a search for the band edges over many further k-points): 1.7 min on 16 vCPUs (Intel Xeon).", "Together these used 75 vCPU-minutes.", "Of these, the runs added for a study of the band edges with spin–orbit coupling (methods run: r²SCAN+SOC) used 27 vCPU-minutes.", "A calculation may also rest on runs that weren't added for it."]}}